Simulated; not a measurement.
{"formula": "CsBiGeS4", "space_group": "P2_1/c", "property": "effective masses", "method": {"name": "r²SCAN+rVV10 without spin–orbit coupling or phonons, as the bare bands' conductivity masses, averaged over each edge's carriers at 300 K", "program": "The DFT code and BoltzTraP2 26.3.1", "known_error": "Without spin–orbit coupling, masses in compounds of Tl, Pb, Bi, Po or At can be far off, and in our tests on two lead chalcogenides were about four times the measured ones or more."}, "notes": ["A carrier's mass is the harmonic mean over directions.", "The distance to the next band is the least at one k-point, among the states within 0.1 eV of the edge.", "Spin–orbit coupling on its heavy atoms can change the masses markedly.", "Coordinates of k are in the reciprocal axes of the conventional cell.", "The remaining notes are on the crystal's structure and ground state.", "Without spin–orbit coupling, the gap in r²SCAN+rVV10 of a compound of Pb, Bi or Po can be far wider than the real one, as it is in PbTe and Bi₂Te₃.", "With spin–orbit coupling a gap in r²SCAN+rVV10 is usually too narrow, so it needn't be nearer the real one than the gap without."], "structure": {"cell": {"a": 6.543, "b": 6.847, "c": 18.995, "beta": 111.41}, "sites": [["Cs", "4e", 0.2103, 0.2523, 0.4667], ["Bi", "4e", 0.3166, 0.7054, 0.2766], ["Ge", "4e", 0.1228, 0.2267, 0.6621], ["S", "4e", 0.1471, 0.1689, 0.7806], ["S", "4e", 0.2267, 0.7547, 0.4096], ["S", "4e", 0.3127, 0.5157, 0.1402], ["S", "4e", 0.3007, 0.008, 0.1496]], "relaxed_in": "r²SCAN+rVV10", "starting_structure": "a measured one from the Crystallography Open Database"}, "values": {"electron_mass_mₑ": 0.63, "electron_masses_by_direction_mₑ": {"at 8° from a": 0.38, "along b": 0.54, "at 8° from the normal to the ab plane": 3.8}, "electron_density_of_states_mass_mₑ": 0.83, "effective_density_of_conduction_states_at_300_K_per_cm3": 1.9e+19, "conduction_bottom_at": "zone-boundary point k = (0.5, 0, −1)", "distance_to_the_next_conduction_band_eV": 0.0, "hole_mass_mₑ": 2.4, "hole_masses_by_direction_mₑ": {"along b": 1.3, "at 5° from a": 3.2, "at 5° from the normal to the ab plane": 7.0}, "hole_density_of_states_mass_mₑ": 5.5, "effective_density_of_valence_states_at_300_K_per_cm3": 3.2e+20, "valence_top_at": "near k = (0.21, 0.17, 0.25)", "distance_to_the_next_valence_band_eV": 0.0}, "ground_state": {"method": "r²SCAN+rVV10", "program": "dft", "energy_above_hull_meV_per_atom": 0, "magnetic_order": "none"}, "run_times": {"this_property": ["r²SCAN+rVV10 single point with band energies, 6 runs (28 atoms, 12 k-points): from 18 s (bands at 26 k-points) to 81 s (bands at 261 k-points) on 16 vCPUs (AMD EPYC), summing to 5.8 min.", "r²SCAN+rVV10 single point with band energies (28 atoms, 12 k-points, bands at 1 k-point): 19 s on 4 vCPUs (AMD EPYC).", "BoltzTraP2, band interpolation and Boltzmann transport (28 atoms, 10 bands, 632 irreducible k-points): 18 s on 4 vCPUs (Intel Xeon).", "Together these used 95 vCPU-minutes."]}}